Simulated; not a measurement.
{"formula": "HfZrS4", "space_group": "C2/m", "property": "large polarons", "method": {"name": "r²SCAN+rVV10, by Fröhlich's model and Feynman's solution of it, from the band masses, the Born charges and the vibrations at Γ, with the response to a field in r²SCAN", "program": "dft", "known_error": "In our tests on six simple semiconductors and halides, the electrons' coupling lay within 20% of the value that follows from measurements in five (listed by Devreese, arXiv:cond-mat/0004497) and was half of it in CuCl (whose measured phonon we took from memory), and holes, edges of d or f bands and compounds of Pb, Bi or Po weren't tested."}, "notes": ["Spin–orbit coupling is left out. Where an edge is made of the levels of Hf, other than s levels, it can change that carrier's mass severalfold, and the other values change with the mass.", "Masses are in electron masses, at the polar phonons' energy from each band edge, and α is the Fröhlich coupling. The model leaves out short-range forces, which can trap a carrier whatever its α.", "Here k is in the reciprocal vectors of the cell that is given.", "The remaining notes are on the crystal's structure and ground state.", "The gap in r²SCAN+rVV10 is typically 20 to 30% too narrow, by our tests."], "caution": "Some of these results are doubtful; see the notes after them.", "structure": {"cell": {"a": 12.184, "b": 3.655, "c": 6.333, "beta": 99.98}, "sites": [["Hf", "2a", 0, 0, 0], ["Zr", "2d", 0, 0.5, 0.5], ["S", "4i", 0.1201, 0, 0.3706], ["S", "4i", 0.3804, 0, 0.1241]], "relaxed_in": "r²SCAN+rVV10", "starting_structure": "a calculated one from the Alexandria database"}, "values": {"electron_frohlich_coupling": null, "electron_polaron_binding_meV": null, "electron_polaron_mass_m_e": null, "hole_frohlich_coupling": null, "hole_polaron_binding_meV": null, "hole_polaron_mass_m_e": null, "mean_longitudinal_polar_phonon_meV": 37}, "ground_state": {"method": "r²SCAN+rVV10", "program": "dft", "energy_above_hull_meV_per_atom": 8, "magnetic_order": "none"}, "notes_on_the_results": {"notes": ["ε∞ is 7.52 and ε₀ is 28.0, and 1/ε∞ − 1/ε₀, as a mean over directions, is 0.0925. The longitudinal polar modes that screen most lie between 29 and 42 meV.", "Electrons, at the zone-boundary point k = (1, 0, 0): the conductivity mass is 0.50, and α uses ⟨√m⟩² = 0.60. Summed over the polar modes, α is 1.38, and with a mean phonon of 37 meV the length √(ħ/2mω) is 13.2 Å. The polaron is bound by 51.8 meV, and its mass is 0.68. With the band's anisotropy, the coupling is taken to add to the polaron's mass as α = 1.67 would in a round band. By direction and band, the masses run from about 0.27 to 2.2 or more, so one mass stands for them only roughly. None of these numbers for the electrons counts as a value, since in r²SCAN+rVV10 another valley at the zone-boundary point k = (0.5, 0.5, −0.5), or a flat stretch of the band, lies within 0.05 eV of their edge, and the model leaves that out.", "Holes, at a point near k = (0.07, 0.07, −0.2): the conductivity mass is 0.80, and α uses ⟨√m⟩² = 1.0. Summed over the polar modes, α is 1.75, and with a mean phonon of 38 meV the length √(ħ/2mω) is 10.0 Å. The polaron is bound by 67.8 meV, and its mass is 1.3. With the band's anisotropy, the coupling is taken to add to the polaron's mass as α = 2.30 would in a round band. By direction and band, the masses run from about 0.40 to 4.1 or more, so one mass stands for them only roughly. None of these numbers for the holes counts as a value, since in r²SCAN+rVV10 another valley at a point near k = (0, 0.13, 0), or a flat stretch of the band, lies within 0.05 eV of their edge, and the model leaves that out.", "With so narrow a calculated gap, ε∞ and a light band's mass can be far off, and the polarons' values with them."]}, "run_times": {"this_property": ["r²SCAN+rVV10 finite-difference Γ-point phonons with their ground state (6 atoms, 160 k-points): 32 s on 16 vCPUs (AMD EPYC).", "r²SCAN DFPT permittivity and Born charges with their ground state (6 atoms, 160 k-points, further k-points of its own for the field's response): 31 s on 16 vCPUs (AMD EPYC).", "r²SCAN+rVV10 single point with band energies, 6 runs (6 atoms, 80 k-points): from 6 s (bands at 1 k-point) to 12 s (bands at 105 k-points) on 4 vCPUs (AMD EPYC), summing to 48 s.", "r²SCAN+rVV10 single point with band energies (6 atoms, 80 k-points, bands at 393 k-points): 8 s on 16 vCPUs (AMD EPYC).", "Together these used 22 vCPU-minutes."]}}